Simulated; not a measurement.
{"formula": "Mg2CuAu4", "space_group": "I4/mmm", "property": "electric field gradients and quadrupole couplings", "method": {"name": "r²SCAN", "program": "dft", "known_error": "These runs use's own PAW data, which differ from the ground state's."}, "notes": ["The gradients are for atoms at rest. Vzz is the tensor's principal value of largest size. A coupling is the size of eQVzz/h, for the isotope's tabulated quadrupole moment Q (Stone, IAEA, INDC(NDS)-0833, 2021).", "Spin–orbit coupling is left out, which can move the gradients at and beside Au. In our tests it moved some heavy elements' by next to nothing, and Bi's in Bi₂Se₃ by over half."], "caution": "Some of these results are doubtful; see the notes after them.", "structure": {"cell": {"a": 5.674, "c": 7.69}, "sites": [["Mg", "4c", 0, 0.5, 0], ["Cu", "2a", 0, 0, 0], ["Au", "8f", 0.25, 0.25, 0.25]], "relaxed_in": "r²SCAN", "starting_structure": "a calculated one from the Alexandria database"}, "values": {"sites": {"Mg": {"Vzz_1e21_V_per_m2": 1.56, "asymmetry": 0.01, "isotope": "25Mg", "quadrupole_coupling_size_MHz": 7.49, "highest_NQR_line_MHz": 2.25}, "Cu": {"Vzz_1e21_V_per_m2": -2.31, "asymmetry": 0.0, "isotope": "63Cu", "quadrupole_coupling_size_MHz": 12.3, "highest_NQR_line_MHz": 6.14}, "Au": {"Vzz_1e21_V_per_m2": 23.5, "asymmetry": 0.55, "Vzz_axis": "at 51° to its shortest bond (to Mg)", "isotope": "197Au", "quadrupole_coupling_size_MHz": 311, "highest_NQR_line_MHz": 163}}}, "ground_state": {"method": "r²SCAN", "program": "dft", "energy_above_hull_meV_per_atom": 67, "magnetic_order": "none"}, "notes_on_the_results": {"notes": ["By Löwdin's projections in the DFT code, Au's d orbitals hold 9.79 electrons, and dxy + dx²−y² − (dxz + dyz)/2 − dz² is −0.04, with z along the axis of Vzz. These counts move charge from anions to cations, so they compare only between sites with like neighbours, and to about 0.03 electron. A positive imbalance makes Vzz more positive, but uneven p orbitals, which aren't counted, often outweigh it.", "The gradient at Au is less sure than the known error says. Those of linear gold(I) were 11 to 38% too small, and those of square-planar gold(III) up to 1.9 mm/s off, most of all where the measured one is near zero.", "At Mg and Cu, a coarser mesh of k-points may change the gradient by up to a quarter, or by 0.04 × 10²¹ V/m² where it is small."]}, "run_times": {"this_property": ["r²SCAN single point with electric field gradients (7 atoms, 15×15×15 k-mesh): 38 s on 4 vCPUs (Intel Xeon).", "r²SCAN single point with electric field gradients on a coarser k-mesh as a check (7 atoms, 1,536 k-points): 66 s on 4 vCPUs (Intel Xeon).", "r²SCAN single point (7 atoms, 9×9×9 k-mesh): 16 s on 4 vCPUs (AMD EPYC).", "Together these used 8.0 vCPU-minutes."]}}